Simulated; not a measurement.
{"series": "the step X–Y + H₂ → X–H + H–Y (X and Y are the bond's own atoms), at the bonds of one interface in a stack of amorphous SiO₂ on β-Ga₂O₃(-201), at interface 1, β-Ga₂O₃(-201) under amorphous SiO₂", "what_changes": "the bond", "about": "These values are gathered from the members' own records, and the series may have further members that aren't given here. A pair of members is compared in the methods that have both. The methods disagree on it if two put it in opposite orders, each by more than any stated margin, and it's otherwise too close to tell if one is within that margin. Signs are counted likewise. A percentage is null where the mean size is within the margin. Agreement between methods doesn't show that they're right.", "quantities": [{"quantity": "the barrier from the start, in eV", "methods_and_checks": ["Plane-wave PAW DFT, with waves that fade out about a cutoff of 510 eV and end at 561, the one k-point (¼, ¼, ¼) and 0.01 eV of Gaussian smearing. A learned potential proposed each route, and r²SCAN and HSE06 each relaxed its ends and its elastic band, unless a member's note says otherwise. The other hybrids are single points on HSE06's path, and the other functionals on r²SCAN's. Each member has its own lowest route, so the partner atoms can differ, as well as what the series changes. A route has a start and an end. Each is this route's own local minimum, with the reactants or the products side by side, and their lowest form can lie well under it. Against 10 measured activation energies of H₂'s reaction with dangling bonds and of the H's loss, with zero-point terms, HSE06 was 0.35 eV off on average (16% of their size). That missed our marks, but beat predicting no change between like cases. The others' mean misses were: HISS 0.36 eV (17%), r²SCAN 0.39 eV (18%). At the Si and Ge of a channel, its barriers counted from H₂ in the gas were on average 0.33 eV too low (21%), and its energies to free an H atom 0.48 eV too high (18%). Some of the measured barriers count from H₂ dissolved in the oxide, which could move that first error by 0.1 eV (6%) either way. Those are all in Si, SiGe, SiC or SiO₂, and no other material's, passivant's or step's energy was checked. On amorphous SiO₂ on β-Ga₂O₃(-201): In HSE06 the clean stack has filled states on O up to 0.4 eV over the crystal's valence edge, which can take a hole from a defect."], "members": [{"member": "one of the stack's own Ga–O bonds, at Ga58–O185, 0.0 Å into the β-Ga₂O₃ from interface 1, β-Ga₂O₃(-201) under amorphous SiO₂", "note": "In HSE06 and r²SCAN no part of the molecule ends on the bond's own Ga58.", "HSE06": 0.04, "HISS": 0.05, "r²SCAN": 0.05, "r²SCAN+rVV10": 0.05, "RPBE": 0.06}, {"member": "one of the stack's own Si–O bonds, at Si182–O220, 1.7 Å into the amorphous SiO₂ from interface 1, β-Ga₂O₃(-201) under amorphous SiO₂", "note": "In HSE06 and r²SCAN the step between the relaxed ends differs from its name, as O203–H251 also forms. In HSE06 and r²SCAN the program warned that an end may lie above its minimum, which would make the barrier from it too low. In HSE06 the path passes a well of at least 0.43 eV, so it is more than one step, and only one of its tops was climbed. In r²SCAN the path passes a well of at least 0.52 eV, so it is more than one step, and only one of its tops was climbed. In r²SCAN another route's start, with the reactants placed otherwise, lies 0.51 eV under this one's, so the barrier from there is that much higher.", "HSE06": 1.09, "HISS": 1.2, "r²SCAN": 1.18, "r²SCAN+rVV10": 1.2, "RPBE": 1.05}], "agreement": {"margin": 0.05, "all methods": {"on_each_member's_sign": {"agree": 1, "disagree": 0, "too_close_to_tell": 1}, "on_each_pair's_order": {"agree": 1, "disagree": 0}}, "HISS against HSE06": {"on_each_member's_sign": {"agree": 1, "disagree": 0, "too_close_to_tell": 1}, "on_each_pair's_order": {"agree": 1, "disagree": 0}, "mean_difference": 0.06, "mean_absolute_difference_as_percent_of_the_mean_size": 10.6, "mean_absolute_difference_in_changes_between_members_as_percent_of_their_mean_size": 9.5}, "r²SCAN against HSE06": {"on_each_member's_sign": {"agree": 1, "disagree": 0, "too_close_to_tell": 1}, "on_each_pair's_order": {"agree": 1, "disagree": 0}, "mean_difference": 0.05, "mean_absolute_difference_as_percent_of_the_mean_size": 8.8, "mean_absolute_difference_in_changes_between_members_as_percent_of_their_mean_size": 7.6}, "r²SCAN+rVV10 against HSE06": {"on_each_member's_sign": {"agree": 1, "disagree": 0, "too_close_to_tell": 1}, "on_each_pair's_order": {"agree": 1, "disagree": 0}, "mean_difference": 0.06, "mean_absolute_difference_as_percent_of_the_mean_size": 10.6, "mean_absolute_difference_in_changes_between_members_as_percent_of_their_mean_size": 9.5}, "RPBE against HSE06": {"on_each_member's_sign": {"agree": 1, "disagree": 0, "too_close_to_tell": 1}, "on_each_pair's_order": {"agree": 1, "disagree": 0}, "mean_difference": -0.01, "mean_absolute_difference_as_percent_of_the_mean_size": 5.3, "mean_absolute_difference_in_changes_between_members_as_percent_of_their_mean_size": 5.7}}}, {"quantity": "the reverse barrier, in eV", "methods_and_checks": ["Plane-wave PAW DFT, with waves that fade out about a cutoff of 510 eV and end at 561, the one k-point (¼, ¼, ¼) and 0.01 eV of Gaussian smearing. A learned potential proposed each route, and r²SCAN and HSE06 each relaxed its ends and its elastic band, unless a member's note says otherwise. The other hybrids are single points on HSE06's path, and the other functionals on r²SCAN's. Each member has its own lowest route, so the partner atoms can differ, as well as what the series changes. A route has a start and an end. Each is this route's own local minimum, with the reactants or the products side by side, and their lowest form can lie well under it. Against 10 measured activation energies of H₂'s reaction with dangling bonds and of the H's loss, with zero-point terms, HSE06 was 0.35 eV off on average (16% of their size). That missed our marks, but beat predicting no change between like cases. The others' mean misses were: HISS 0.36 eV (17%), r²SCAN 0.39 eV (18%). At the Si and Ge of a channel, its barriers counted from H₂ in the gas were on average 0.33 eV too low (21%), and its energies to free an H atom 0.48 eV too high (18%). Some of the measured barriers count from H₂ dissolved in the oxide, which could move that first error by 0.1 eV (6%) either way. Those are all in Si, SiGe, SiC or SiO₂, and no other material's, passivant's or step's energy was checked. On amorphous SiO₂ on β-Ga₂O₃(-201): In HSE06 the clean stack has filled states on O up to 0.4 eV over the crystal's valence edge, which can take a hole from a defect."], "members": [{"member": "one of the stack's own Ga–O bonds, at Ga58–O185, 0.0 Å into the β-Ga₂O₃ from interface 1, β-Ga₂O₃(-201) under amorphous SiO₂", "note": "In HSE06 and r²SCAN no part of the molecule ends on the bond's own Ga58.", "HSE06": 1.05, "HISS": 1.14, "r²SCAN": 0.98, "r²SCAN+rVV10": 0.99, "RPBE": 1.0}, {"member": "one of the stack's own Si–O bonds, at Si182–O220, 1.7 Å into the amorphous SiO₂ from interface 1, β-Ga₂O₃(-201) under amorphous SiO₂", "note": "In HSE06 and r²SCAN the step between the relaxed ends differs from its name, as O203–H251 also forms. In HSE06 and r²SCAN the program warned that an end may lie above its minimum, which would make the barrier from it too low. In HSE06 the path passes a well of at least 0.43 eV, so it is more than one step, and only one of its tops was climbed. In r²SCAN the path passes a well of at least 0.52 eV, so it is more than one step, and only one of its tops was climbed. In r²SCAN another route's start, with the reactants placed otherwise, lies 0.51 eV under this one's, so the barrier from there is that much higher.", "HSE06": 1.59, "HISS": 1.67, "r²SCAN": 1.57, "r²SCAN+rVV10": 1.58, "RPBE": 1.45}], "agreement": {"margin": 0.05, "all methods": {"on_each_member's_sign": {"agree": 2, "disagree": 0}, "on_each_pair's_order": {"agree": 1, "disagree": 0}}, "HISS against HSE06": {"on_each_member's_sign": {"agree": 2, "disagree": 0}, "on_each_pair's_order": {"agree": 1, "disagree": 0}, "mean_difference": 0.085, "mean_absolute_difference_as_percent_of_the_mean_size": 6.4, "mean_absolute_difference_in_changes_between_members_as_percent_of_their_mean_size": 1.9}, "r²SCAN against HSE06": {"on_each_member's_sign": {"agree": 2, "disagree": 0}, "on_each_pair's_order": {"agree": 1, "disagree": 0}, "mean_difference": -0.045, "mean_absolute_difference_as_percent_of_the_mean_size": 3.4, "mean_absolute_difference_in_changes_between_members_as_percent_of_their_mean_size": 9.3}, "r²SCAN+rVV10 against HSE06": {"on_each_member's_sign": {"agree": 2, "disagree": 0}, "on_each_pair's_order": {"agree": 1, "disagree": 0}, "mean_difference": -0.035, "mean_absolute_difference_as_percent_of_the_mean_size": 2.7, "mean_absolute_difference_in_changes_between_members_as_percent_of_their_mean_size": 9.3}, "RPBE against HSE06": {"on_each_member's_sign": {"agree": 2, "disagree": 0}, "on_each_pair's_order": {"agree": 1, "disagree": 0}, "mean_difference": -0.095, "mean_absolute_difference_as_percent_of_the_mean_size": 7.2, "mean_absolute_difference_in_changes_between_members_as_percent_of_their_mean_size": 16.7}}}, {"quantity": "the reaction energy, in eV", "methods_and_checks": ["Plane-wave PAW DFT, with waves that fade out about a cutoff of 510 eV and end at 561, the one k-point (¼, ¼, ¼) and 0.01 eV of Gaussian smearing. A learned potential proposed each route, and r²SCAN and HSE06 each relaxed its ends and its elastic band, unless a member's note says otherwise. The other hybrids are single points on HSE06's path, and the other functionals on r²SCAN's. Each member has its own lowest route, so the partner atoms can differ, as well as what the series changes. A route has a start and an end. Each is this route's own local minimum, with the reactants or the products side by side, and their lowest form can lie well under it. Against 10 measured activation energies of H₂'s reaction with dangling bonds and of the H's loss, with zero-point terms, HSE06 was 0.35 eV off on average (16% of their size). That missed our marks, but beat predicting no change between like cases. The others' mean misses were: HISS 0.36 eV (17%), r²SCAN 0.39 eV (18%). At the Si and Ge of a channel, its barriers counted from H₂ in the gas were on average 0.33 eV too low (21%), and its energies to free an H atom 0.48 eV too high (18%). Some of the measured barriers count from H₂ dissolved in the oxide, which could move that first error by 0.1 eV (6%) either way. Those are all in Si, SiGe, SiC or SiO₂, and no other material's, passivant's or step's energy was checked. On amorphous SiO₂ on β-Ga₂O₃(-201): In HSE06 the clean stack has filled states on O up to 0.4 eV over the crystal's valence edge, which can take a hole from a defect."], "members": [{"member": "one of the stack's own Ga–O bonds, at Ga58–O185, 0.0 Å into the β-Ga₂O₃ from interface 1, β-Ga₂O₃(-201) under amorphous SiO₂", "note": "In HSE06 and r²SCAN no part of the molecule ends on the bond's own Ga58.", "HSE06": -1.0, "HISS": -1.09, "r²SCAN": -0.93, "r²SCAN+rVV10": -0.93, "RPBE": -0.93}, {"member": "one of the stack's own Si–O bonds, at Si182–O220, 1.7 Å into the amorphous SiO₂ from interface 1, β-Ga₂O₃(-201) under amorphous SiO₂", "note": "In HSE06 and r²SCAN the step between the relaxed ends differs from its name, as O203–H251 also forms. In HSE06 and r²SCAN the program warned that an end may lie above its minimum, which would make the barrier from it too low. In HSE06 the path passes a well of at least 0.43 eV, so it is more than one step, and only one of its tops was climbed. In r²SCAN the path passes a well of at least 0.52 eV, so it is more than one step, and only one of its tops was climbed. In r²SCAN another route's start, with the reactants placed otherwise, lies 0.51 eV under this one's, so the barrier from there is that much higher.", "HSE06": -0.5, "HISS": -0.48, "r²SCAN": -0.39, "r²SCAN+rVV10": -0.38, "RPBE": -0.41}], "agreement": {"margin": 0.05, "all methods": {"on_each_member's_sign": {"agree": 2, "disagree": 0}, "on_each_pair's_order": {"agree": 1, "disagree": 0}}, "HISS against HSE06": {"on_each_member's_sign": {"agree": 2, "disagree": 0}, "on_each_pair's_order": {"agree": 1, "disagree": 0}, "mean_difference": -0.035, "mean_absolute_difference_as_percent_of_the_mean_size": 7.3, "mean_absolute_difference_in_changes_between_members_as_percent_of_their_mean_size": 22.0}, "r²SCAN against HSE06": {"on_each_member's_sign": {"agree": 2, "disagree": 0}, "on_each_pair's_order": {"agree": 1, "disagree": 0}, "mean_difference": 0.09, "mean_absolute_difference_as_percent_of_the_mean_size": 12.0, "mean_absolute_difference_in_changes_between_members_as_percent_of_their_mean_size": 8.0}, "r²SCAN+rVV10 against HSE06": {"on_each_member's_sign": {"agree": 2, "disagree": 0}, "on_each_pair's_order": {"agree": 1, "disagree": 0}, "mean_difference": 0.095, "mean_absolute_difference_as_percent_of_the_mean_size": 12.7, "mean_absolute_difference_in_changes_between_members_as_percent_of_their_mean_size": 10.0}, "RPBE against HSE06": {"on_each_member's_sign": {"agree": 2, "disagree": 0}, "on_each_pair's_order": {"agree": 1, "disagree": 0}, "mean_difference": 0.08, "mean_absolute_difference_as_percent_of_the_mean_size": 10.7, "mean_absolute_difference_in_changes_between_members_as_percent_of_their_mean_size": 4.0}}}, {"quantity": "the top's height over the separated reactants, with the site neutral, any molecule in the gas and any carrier at the band edge of β-Ga₂O₃, in eV", "methods_and_checks": ["Plane-wave PAW DFT, with waves that fade out about a cutoff of 510 eV and end at 561, the one k-point (¼, ¼, ¼) and 0.01 eV of Gaussian smearing. A learned potential proposed each route, and r²SCAN and HSE06 each relaxed its ends and its elastic band, unless a member's note says otherwise. The other hybrids are single points on HSE06's path, and the other functionals on r²SCAN's. Each member has its own lowest route, so the partner atoms can differ, as well as what the series changes. A route has a start and an end. Each is this route's own local minimum, with the reactants or the products side by side, and their lowest form can lie well under it. Against 10 measured activation energies of H₂'s reaction with dangling bonds and of the H's loss, with zero-point terms, HSE06 was 0.35 eV off on average (16% of their size). That missed our marks, but beat predicting no change between like cases. The others' mean misses were: HISS 0.36 eV (17%), r²SCAN 0.39 eV (18%). At the Si and Ge of a channel, its barriers counted from H₂ in the gas were on average 0.33 eV too low (21%), and its energies to free an H atom 0.48 eV too high (18%). Some of the measured barriers count from H₂ dissolved in the oxide, which could move that first error by 0.1 eV (6%) either way. Those are all in Si, SiGe, SiC or SiO₂, and no other material's, passivant's or step's energy was checked. On amorphous SiO₂ on β-Ga₂O₃(-201): In HSE06 the clean stack has filled states on O up to 0.4 eV over the crystal's valence edge, which can take a hole from a defect."], "members": [{"member": "one of the stack's own Ga–O bonds, at Ga58–O185, 0.0 Å into the β-Ga₂O₃ from interface 1, β-Ga₂O₃(-201) under amorphous SiO₂", "note": "In HSE06 and r²SCAN no part of the molecule ends on the bond's own Ga58.", "HSE06": 0.75, "HISS": 0.67, "r²SCAN": 0.71, "r²SCAN+rVV10": 0.61, "RPBE": 1.25}, {"member": "one of the stack's own Si–O bonds, at Si182–O220, 1.7 Å into the amorphous SiO₂ from interface 1, β-Ga₂O₃(-201) under amorphous SiO₂", "note": "In HSE06 and r²SCAN the step between the relaxed ends differs from its name, as O203–H251 also forms. In HSE06 and r²SCAN the program warned that an end may lie above its minimum, which would make the barrier from it too low. In HSE06 the path passes a well of at least 0.43 eV, so it is more than one step, and only one of its tops was climbed. In r²SCAN the path passes a well of at least 0.52 eV, so it is more than one step, and only one of its tops was climbed. In r²SCAN another route's start, with the reactants placed otherwise, lies 0.51 eV under this one's, so the barrier from there is that much higher.", "HSE06": 1.82, "HISS": 1.84, "r²SCAN": 1.82, "r²SCAN+rVV10": 1.73, "RPBE": 2.17}], "agreement": {"margin": 0.05, "all methods": {"on_each_member's_sign": {"agree": 2, "disagree": 0}, "on_each_pair's_order": {"agree": 1, "disagree": 0}}, "HISS against HSE06": {"on_each_member's_sign": {"agree": 2, "disagree": 0}, "on_each_pair's_order": {"agree": 1, "disagree": 0}, "mean_difference": -0.03, "mean_absolute_difference_as_percent_of_the_mean_size": 3.9, "mean_absolute_difference_in_changes_between_members_as_percent_of_their_mean_size": 9.3}, "r²SCAN against HSE06": {"on_each_member's_sign": {"agree": 2, "disagree": 0}, "on_each_pair's_order": {"agree": 1, "disagree": 0}, "mean_difference": -0.02, "mean_absolute_difference_as_percent_of_the_mean_size": 1.6, "mean_absolute_difference_in_changes_between_members_as_percent_of_their_mean_size": 3.7}, "r²SCAN+rVV10 against HSE06": {"on_each_member's_sign": {"agree": 2, "disagree": 0}, "on_each_pair's_order": {"agree": 1, "disagree": 0}, "mean_difference": -0.115, "mean_absolute_difference_as_percent_of_the_mean_size": 8.9, "mean_absolute_difference_in_changes_between_members_as_percent_of_their_mean_size": 4.7}, "RPBE against HSE06": {"on_each_member's_sign": {"agree": 2, "disagree": 0}, "on_each_pair's_order": {"agree": 1, "disagree": 0}, "mean_difference": 0.425, "mean_absolute_difference_as_percent_of_the_mean_size": 33.1, "mean_absolute_difference_in_changes_between_members_as_percent_of_their_mean_size": 14.0}}}]}